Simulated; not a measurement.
{"formula": "Er2Ni12P7", "space_group": "P-6", "property": "electric field gradients and quadrupole couplings", "method": {"name": "r²SCAN", "program": "our DFT code", "known_error": "In our tests on 74 crystals, 83 quadrupole couplings of various elements lay typically 10% from the measured ones, and within 25% four times in five, though small ones can be far off."}, "notes": ["The gradients are for atoms at rest. Vzz is the tensor's principal value of largest size. A coupling is the size of eQVzz/h, for the isotope's tabulated quadrupole moment Q (Stone, IAEA, INDC(NDS)-0833, 2021). A site's number counts its element's sites in the structure's order.", "The gradient at Ni1, Ni2, Ni3 and Ni4 is less sure than the known error says. In our repeats of gradients over 0.3 × 10²¹ V/m² that passed our other checks, our DFT code's and VASP's sizes differed by over a quarter at 17 of 48 sites of Ni and 12 of 44 of Ir, against 4% of all others.", "In our tests on five metals of lanthanides with 4f in the core, each relaxed in both codes, our DFT code's and VASP's gradients at atoms other than the lanthanide and Pt differed by up to a quarter, and small ones and their asymmetries by more.", "Any hyperfine field from the 4f moments of Er is left out.", "The remaining notes are on the crystal's structure and ground state.", "Er is calculated as trivalent, with its 4f electrons held in the core, so their moment and levels are left out. Its PAW file is pslibrary's, regenerated with an added f projector that was set by agreement with VASP."], "caution": "Some of these results are doubtful; see the notes after them.", "values": {"sites": {"Er1": {"Vzz_1e21_V_per_m2": null}, "Er2": {"Vzz_1e21_V_per_m2": null}, "Ni1": {"Vzz_1e21_V_per_m2": 2.64, "asymmetry": 0.37, "Vzz_axis": "at right angles to c (towards a neighbouring Ni)", "isotope": "61Ni", "quadrupole_coupling_size_MHz": 10.3, "highest_NQR_line_MHz": 5.29}, "Ni2": {"Vzz_1e21_V_per_m2": 1.47, "asymmetry": 0.52, "Vzz_axis": "at right angles to c", "isotope": "61Ni", "quadrupole_coupling_size_MHz": 5.77, "highest_NQR_line_MHz": 3.01}, "Ni3": {"Vzz_1e21_V_per_m2": 2.12, "asymmetry": 0.73, "Vzz_axis": "at right angles to c", "isotope": "61Ni", "quadrupole_coupling_size_MHz": 8.32, "highest_NQR_line_MHz": 4.52}, "Ni4": {"Vzz_1e21_V_per_m2": 1.04, "asymmetry": 0.29, "Vzz_axis": "along c", "isotope": "61Ni", "quadrupole_coupling_size_MHz": 4.08, "highest_NQR_line_MHz": 2.07}, "P1": {"Vzz_1e21_V_per_m2": 3.82, "asymmetry": 0.0}, "P2": {"Vzz_1e21_V_per_m2": -2.26, "asymmetry": 0.8}, "P3": {"Vzz_1e21_V_per_m2": 1.16, "asymmetry": 0.29}}}, "structure": {"cell": {"a": 8.958, "c": 3.65}, "sites": [["Er", "1a", 0, 0, 0], ["Er", "1d", "1/3", "2/3", 0.5], ["Ni", "3j", 0.1005, 0.3952, 0], ["Ni", "3j", 0.3921, 0.2109, 0], ["Ni", "3k", 0.0481, 0.7649, 0.5], ["Ni", "3k", 0.5455, 0.1186, 0.5], ["P", "1e", "2/3", "1/3", 0], ["P", "3j", 0.0748, 0.6289, 0], ["P", "3k", 0.2616, 0.0388, 0.5]], "relaxed_in": "r²SCAN", "starting_structure": "a calculated one from the Materials Project"}, "ground_state": {"method": "r²SCAN", "program": "our DFT code", "energy_above_hull_meV_per_atom": 0, "magnetic_order_without_4f_moments": "none"}, "notes_on_the_results": {"notes": ["In 10²¹ V/m², Vzz comes out as −2.38 (asymmetry 0.00) at Er1 and −3.63 (asymmetry 0.00) at Er2. That isn't given as a value, since the 4f electrons are frozen as a round shell, which leaves out their own gradient.", "By Löwdin's projections, Ni1's d orbitals hold 8.90 electrons, and dxy + dx²−y² − (dxz + dyz)/2 − dz² is +0.10, with z along the axis of Vzz; Ni2's d orbitals hold 8.90 electrons, and dxy + dx²−y² − (dxz + dyz)/2 − dz² is +0.07, with z along the axis of Vzz; Ni3's d orbitals hold 8.89 electrons, and dxy + dx²−y² − (dxz + dyz)/2 − dz² is +0.06, with z along the axis of Vzz. These counts move charge from anions to cations, so they compare only between sites with like neighbours, and to about 0.03 electron. A positive imbalance makes Vzz more positive, but uneven p orbitals, which aren't counted, often outweigh it.", "At P1, P2 and P3, a coarser mesh of k-points may change the gradient by up to a quarter, or by 0.04 × 10²¹ V/m² where it is small."]}, "run_times": {"this_property": ["Our DFT code, r²SCAN single point with electric field gradients, 2 runs (21 atoms): 44 s (504 k-points) and 57 s (833 k-points) on 16 vCPUs (AMD EPYC).", "Our DFT code, r²SCAN single point (21 atoms, 504 k-points): 61 s on 16 vCPUs (AMD EPYC).", "Together these used 43 vCPU-minutes."]}}